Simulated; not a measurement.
{"property": "core-level binding energies and their shifts (XPS)", "surface": "bare 4H-SiC(11-20)", "species": "SiMe3(NMe2) ((dimethylamino)trimethylsilane), adsorbed whole. Its N is bonded to 1 Si of the surface.", "structure_from": "r²SCAN+rVV10 in our DFT code relaxed it, after a search with a learned potential. It's the lowest structure found in which the adsorbate stays whole, but the search also met a lower product of a reaction. In that functional it lies at -1.78 eV from the clean slab and the free adsorbate.", "series": ["Core levels after adsorption of SiMe3(NMe2) on the bare nonpolar faces of hexagonal semiconductors, changing the compound"], "slab": "The slab was cut from the bulk crystal, with 7 atomic layers and a bare, relaxed back. The lowest 3 are held. The best arrangements from annealing with the learned potential PET-MAD-S were at most 0.01 eV lower in DFT. Here its cell has 57 Si, 61 C, 15 H and N in all, on 1.07 nm², which makes 0.93 of the added species per nm².", "definition": "A binding energy is the energy that takes one electron out of that atom's core shell, with the other electrons relaxed and the nuclei held, as in the main line of an X-ray photoelectron spectrum (XPS). It counts from the clean face's vacuum level, with the substrate's own lines held where they are on the clean face, as spectra are aligned in practice. A measured spectrum counts from the sample's Fermi level, and so lies several eV lower, so it's the distances between the lines here, the substrate's included, that compare with one. A shift is this line less the other, so that a positive one is a higher binding energy. Its initial-state part is the change in the depth of the shell's Kohn–Sham level without a hole, and its final-state part is the rest, which is negative where the hole is better screened. Satellites, multiplets and vibrations are left out.", "method": "Plane-wave PAW DFT in VASP 6.6.1, in r²SCAN, HSE06 and PBEsol, all on that one structure, with a cutoff of 450 eV, real-space projectors, Gaussian smearing of 0.05 eV, a shifted 2×2 mesh, and the Coulomb kernel cut off across the vacuum. The PAW files are Si_GW, C, H and N_GW. Each energy is the difference of two self-consistent total energies, with and without the hole (ΔSCF). The hole is spherical and has no spin, and the rest of the core is frozen. The runs have no spin. The electron leaves the slab. Our own classical correction turns the thin slab, with a hole in every cell, into a thick solid with one hole. It treats the hole as a charge in a layered dielectric (after Komsa and Pasquarello, Phys. Rev. Lett. 110, 095505, 2013), whose permittivity is the slab's own answer to a field in r²SCAN. With a hole the bands' fillings are held, with few or no empty bands, so VASP's warnings of too few bands and of their order are expected. The energy is minimised until a step gains under 3 meV, or for at most 16 steps (twice, if those still gain over 30), in PBEsol from the ground state's orbitals, and then in each other functional from the last one's. That aims at the state which grows out of the ground state, though where the hole pulls an empty level down, electrons can drift into it. HSE06 took one point of that mesh, plus r²SCAN's change from there to the whole mesh. Charges are Bader's, from critic2, and count the hole's own. They're only a rough guide to a shift, since a hole makes its atom's basin swell, and the border between two atoms of one element moves easily. So a species' gain of Bader electrons overstates what the hole draws from the slab, most of all where its atom is bonded to the surface. A bond here is a distance within about 0.4 Å of the sum of two covalent radii.", "scale": "The calculation gives only differences, so each functional is made to match one measured line of each element, which no shift depends on: Si 2p3/2 at 107.1 eV in SiH4 gas (our estimate from the 107.3 eV that Ozaki et al., 2016 give for Si 2p, which we take for the doublet's centre); N 1s at 405.52 eV in NH3 gas (as given by Jana and Herbert, 2023); C 1s at 290.84 eV in CH4 gas (as given by Wang and Chong, 2025).", "known_errors": "Our lab check was on bare and ended faces of Si, Ge, diamond and SiC, small organic molecules on Si and Ge, and bare III–V faces. r²SCAN missed 31 measured shifts between two lines of one element in one sample by 0.12 eV on average, or 25% of their mean size (HSE06 by 0.12 eV and PBEsol by 0.14 eV), and by 0.6 at most, and had the right sign in 24 of the 25 of 0.2 eV or more. It missed 6 distances between lines of unlike elements by 0.17 eV on average, or 0.06% (HSE06 by 0.16 eV and PBEsol by 0.24 eV), and by 0.3 at most. In a change of those from one species or surface to another it missed by 0.23 eV, or 25% of the changes' mean size. That met our own marks. It had no case like this one, with such a species on this sort of substrate, so these values' errors may be larger. On the molecules by which we chose the PAW files, r²SCAN's shifts differed on average from those of all-electron PySCF, whose whole core relaxes, by 0.18 eV for Si (7%; 6 molecules; 0.11 eV in the final-state part alone), 0.04 eV for N (1%; 8 molecules; 0.02 eV in the final-state part alone) and 0.05 eV for C (1%; 10 molecules; 0.03 eV in the final-state part alone). In tests on a few insulators and semiconductors, a line moved by 0.03 eV on average and 0.16 at most with the holes twice as far apart, at the same coverage (21 holes, in PBEsol); by 0.03 eV on average and 0.10 at most with a thicker slab (9 holes, in PBEsol); by 0.01 eV on average and 0.08 at most with a finer k-mesh (15 holes, in PBEsol); by 0.03 eV on average and 0.13 at most with a cutoff of 600 eV and exact projectors (9 holes, in r²SCAN). Between our thin slabs of one compound, the distance of the substrate's own lines from each other varies by up to about 0.4 eV (0.7 in SrTiO₃). No shift of a surface species from a free molecule was checked against measurements, and such a one also has the error of the face's vacuum level. The lines are for this coverage, and include the field of the species in the other cells. In three PBEsol tests outside metals, a quarter of the coverage moved a line by 0.14 to 0.37 eV, or 14 to 27% of the species' change to the vacuum level. A line also depends on its structure: bonds 0.02 Å shorter moved one molecule's Hf 4f by 0.22 eV.", "substrate": {"about": "Its own lines are of a hole on one atom near the clean slab's middle, which is only 5 Å under its outermost atoms, moved by their initial-state shifts to the mean of that element's atoms there.", "binding_energy_eV": {"Si 2p3/2": {"r²SCAN": 105.53, "HSE06": 105.56, "PBEsol": 105.57}, "C 1s": {"r²SCAN": 287.81, "HSE06": 287.9, "PBEsol": 288.1}}, "standard_deviation_of_those_atoms'_levels_in_r²SCAN_eV": {"Si": 0.1, "C": 0.08}, "electronic_permittivity_in_the_slab's_middle_in_r²SCAN": 7.4, "change_of_the_vacuum_level_from_the_clean_face's_in_r²SCAN_eV": -1.48}, "lines": [{"line": "Si 2p3/2", "atom": "Si1", "which_is": "Si in SiMe3(NMe2), bonded to 3 C and N", "atoms_like_it_with_itself": 1, "bond_lengths_ang": {"C": [1.86, 1.87, 1.88], "N": [1.89]}, "height_over_the_clean_face's_outermost_heavy_atom_ang": 3.0, "binding_energy_eV": {"r²SCAN": 106.79, "HSE06": 106.81, "PBEsol": 106.72}, "shifts": [{"from": "the substrate's own line", "eV": {"r²SCAN": 1.25, "HSE06": 1.24, "PBEsol": 1.15}, "initial-state_part_in_r²SCAN_eV": 0.33, "final-state_part_in_r²SCAN_eV": 0.92}, {"from": "free SiMe3(NMe2)'s Si bonded to N and 3 C", "eV": {"r²SCAN": 0.93, "HSE06": 0.93, "PBEsol": 0.86}, "initial-state_part_in_r²SCAN_eV": 2.26, "final-state_part_in_r²SCAN_eV": -1.33}], "in_r²SCAN": {"bader_charge_without_and_with_the_hole_e": [2.81, 1.89], "species'_gain_of_bader_electrons_with_the_hole": 0.16, "correction_for_the_hole's_images_already_included_eV": 3.6}}, {"line": "N 1s", "atom": "N2", "which_is": "N in SiMe3(NMe2), bonded to 2 C and Si, and to Si of the surface", "atoms_like_it_with_itself": 1, "bond_lengths_ang": {"C": [1.5, 1.5], "Si": [1.89], "surface Si": [1.99]}, "height_over_the_clean_face's_outermost_heavy_atom_ang": 1.9, "binding_energy_eV": {"r²SCAN": 405.47, "HSE06": 405.52, "PBEsol": 405.54}, "shifts": [{"from": "free SiMe3(NMe2)'s N bonded to 2 C and Si", "eV": {"r²SCAN": 1.74, "HSE06": 1.75, "PBEsol": 1.65}, "initial-state_part_in_r²SCAN_eV": 3.67, "final-state_part_in_r²SCAN_eV": -1.93}], "in_r²SCAN": {"bader_charge_without_and_with_the_hole_e": [-1.58, -1.37], "species'_gain_of_bader_electrons_with_the_hole": 0.2, "correction_for_the_hole's_images_already_included_eV": 3.38}}, {"line": "C 1s", "atom": "C3", "which_is": "C in SiMe3(NMe2), bonded to 3 H and N", "atoms_like_it_with_itself": 1, "bond_lengths_ang": {"H": [1.09, 1.09, 1.09], "N": [1.5]}, "height_over_the_clean_face's_outermost_heavy_atom_ang": 2.3, "binding_energy_eV": {"r²SCAN": 290.86, "HSE06": 290.87, "PBEsol": 290.79}, "shifts": [{"from": "the substrate's own line", "eV": {"r²SCAN": 3.05, "HSE06": 2.98, "PBEsol": 2.69}, "initial-state_part_in_r²SCAN_eV": 1.64, "final-state_part_in_r²SCAN_eV": 1.41}, {"from": "free SiMe3(NMe2)'s C bonded to 3 H and N", "eV": {"r²SCAN": -0.3, "HSE06": -0.3, "PBEsol": -0.35}, "initial-state_part_in_r²SCAN_eV": 1.46, "final-state_part_in_r²SCAN_eV": -1.76}], "in_r²SCAN": {"bader_charge_without_and_with_the_hole_e": [0.25, -0.83], "species'_gain_of_bader_electrons_with_the_hole": 0.19, "correction_for_the_hole's_images_already_included_eV": 3.38}}, {"line": "C 1s", "atom": "C4", "which_is": "C in SiMe3(NMe2), bonded to 3 H and N", "atoms_like_it_with_itself": 1, "bond_lengths_ang": {"H": [1.09, 1.09, 1.09], "N": [1.5]}, "height_over_the_clean_face's_outermost_heavy_atom_ang": 2.3, "binding_energy_eV": {"r²SCAN": 291.31, "HSE06": 291.33, "PBEsol": 291.22}, "shifts": [{"from": "the substrate's own line", "eV": {"r²SCAN": 3.5, "HSE06": 3.44, "PBEsol": 3.12}, "initial-state_part_in_r²SCAN_eV": 2.06, "final-state_part_in_r²SCAN_eV": 1.44}, {"from": "free SiMe3(NMe2)'s C bonded to 3 H and N", "eV": {"r²SCAN": 0.15, "HSE06": 0.16, "PBEsol": 0.07}, "initial-state_part_in_r²SCAN_eV": 1.88, "final-state_part_in_r²SCAN_eV": -1.73}], "in_r²SCAN": {"bader_charge_without_and_with_the_hole_e": [0.27, -0.83], "species'_gain_of_bader_electrons_with_the_hole": 0.17, "correction_for_the_hole's_images_already_included_eV": 3.4}}, {"line": "C 1s", "atom": "C5", "which_is": "C in SiMe3(NMe2), bonded to 3 H and Si", "atoms_like_it_with_itself": 3, "bond_lengths_ang": {"H": [1.09, 1.09, 1.09], "Si": [1.87]}, "height_over_the_clean_face's_outermost_heavy_atom_ang": 3.1, "binding_energy_eV": {"r²SCAN": 289.95, "HSE06": 289.96, "PBEsol": 289.93}, "shifts": [{"from": "the substrate's own line", "eV": {"r²SCAN": 2.14, "HSE06": 2.06, "PBEsol": 1.83}, "initial-state_part_in_r²SCAN_eV": 0.5, "final-state_part_in_r²SCAN_eV": 1.64}, {"from": "free SiMe3(NMe2)'s C bonded to 3 H and Si (the one at 289.62 eV in r²SCAN, 1.88 Å from its heavy neighbour)", "eV": {"r²SCAN": 0.33, "HSE06": 0.32, "PBEsol": 0.25}, "initial-state_part_in_r²SCAN_eV": 1.64, "final-state_part_in_r²SCAN_eV": -1.31}], "in_r²SCAN": {"bader_charge_without_and_with_the_hole_e": [-0.76, -1.42], "species'_gain_of_bader_electrons_with_the_hole": 0.12, "range_of_the_like_atoms'_initial-state_shifts_from_this_one_eV": [-0.08, 0.22], "correction_for_the_hole's_images_already_included_eV": 3.6}}, {"line": "Si 2p3/2", "atom": "Si6", "which_is": "surface Si bonded to 3 C, and to N of the species", "atoms_like_it_with_itself": 1, "bond_lengths_ang": {"C": [1.8, 1.82, 1.93], "species N": [1.99]}, "height_over_the_clean_face's_outermost_heavy_atom_ang": 0.0, "binding_energy_eV": {"r²SCAN": 105.77, "HSE06": 105.83, "PBEsol": 105.77}, "shifts": [{"from": "the substrate's own line", "eV": {"r²SCAN": 0.24, "HSE06": 0.27, "PBEsol": 0.2}, "initial-state_part_in_r²SCAN_eV": 0.13, "final-state_part_in_r²SCAN_eV": 0.11}], "in_r²SCAN": {"bader_charge_without_and_with_the_hole_e": [2.77, 1.89], "correction_for_the_hole's_images_already_included_eV": 3.05}}], "agreement_of_the_functionals": {"shifts_whose_sign_they_agree_on": 9, "shifts_whose_sign_they_disagree_on": 0, "other_shifts_within_0.1_eV_of_zero_in_one_or_more": 1, "their_mean_span": "0.16 eV, or 12% of the shifts' mean size"}, "clean_face's_top_atoms'_binding_energies_in_r²SCAN_eV": ["C bonded to 3 Si, 0.0 Å deep: 287.25", "Si bonded to 3 C, 0.3 Å deep: 105.29", "Si bonded to 4 C, 1.5 Å deep: 105.42", "C bonded to 4 Si, 1.5 Å deep: 287.97"], "structure": {"about": "In Å, with z along the outward normal. The atoms with lines are numbered, and the rest of the species and the slab's nearest atoms follow.", "cell_ang": [[10.652, 0.0, 0.0], [0.0, 10.068, 0.0], [0.0, 0.0, 25.0]], "atoms": ["Si1 0.00 0.00 0.00", "N2 1.52 0.14 -1.11", "C3 2.20 1.43 -0.74", "C4 2.48 -0.94 -0.70", "C5 -0.90 1.63 0.11", "Si6 0.92 -0.13 -2.99", "C -1.11 -1.41 -0.47", "H -0.56 -2.29 -0.80", "H -1.73 -1.67 0.39", "H -1.77 -1.09 -1.29", "C 0.68 -0.40 1.70", "H -0.17 -0.36 2.39", "H 1.42 0.31 2.07", "H 1.10 -1.40 1.76", "H -0.29 2.49 -0.21", "H -1.19 1.81 1.15", "H -1.80 1.62 -0.51", "H 1.69 2.27 -1.21", "H 3.22 1.38 -1.12", "H 2.22 1.52 0.35", "H 2.00 -1.91 -0.71", "H 2.85 -0.71 0.30", "H 3.34 -0.92 -1.38", "C 0.99 -1.93 -3.06", "C -0.72 0.64 -3.11", "C 1.90 0.58 -4.50", "C 0.97 3.16 -3.06", "C 4.62 0.65 -3.12", "Si 2.56 -2.68 -3.34", "Si 7.93 -2.66 -3.32", "Si 4.78 2.38 -3.34", "Si -0.59 2.37 -3.32", "Si 0.13 -2.55 -4.55", "Si -1.63 -0.03 -4.55", "Si 1.01 -0.05 -6.09", "Si 3.66 -0.03 -4.55", "Si 1.90 2.47 -4.52", "C 6.35 -1.90 -3.02", "C 3.69 -1.92 -4.58", "Si 1.17 4.89 -3.29", "C 9.02 -1.91 -4.59", "Si 6.19 -0.16 -3.28", "C 2.76 -4.41 -3.12"]}, "run_times": ["the ground state of a slab in VASP, in PBEsol and then r²SCAN, with its answer to a field (134 atoms): 597 s on 16 vCPUs (Intel Xeon).", "the ground state of a slab in VASP, in PBEsol and then r²SCAN and then HSE06 (134 atoms): 1,228 s on 16 vCPUs (AMD EPYC).", "a core hole of a slab in VASP, in PBEsol and then r²SCAN, 6 runs (134 atoms): 333 to 448 s each on 16 vCPUs (AMD EPYC, Intel Xeon).", "a core hole of a slab in VASP, in PBEsol and then r²SCAN and then HSE06, 6 runs (134 atoms): 570 to 914 s each on 16 vCPUs (AMD EPYC, Intel Xeon)."]}